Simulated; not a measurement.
{"formula": "CsBa2I5", "space_group": "Immm", "property": "relaxed structure and formation energy", "method": {"name": "r²SCAN+rVV10", "program": "our DFT code"}, "notes": ["A learned potential took the relaxation's first steps, and DFT finished it. No distortion of lower symmetry was looked for, except any that an order of spins or orbitals brings, so the crystal may be unstable against one.", "The values with spin–orbit coupling rest on a further run, with no atom moved. All the others leave it out. In our tests on six compounds, our DFT code and VASP differed by 0.01 eV per atom on average in the coupling's effect on the formation energy.", "The hull is built from a list of measured and predicted phases of these elements, in the same method. Most of those were relaxed by a learned potential and then loosely by DFT, which in a few left the potential's cell as it was.", "A label such as I1 counts that element's sites, in the structure's order.", "The formation energy is relative to bcc Cs, bcc Ba and solid I₂.", "The gap of a halide in r²SCAN+rVV10 is typically 25 to 35% too narrow, by our tests.", "With spin–orbit coupling a gap in r²SCAN+rVV10 is usually too narrow, so it needn't be nearer the real one than the gap without."], "values": {"formation_energy_eV_per_atom": -1.983, "energy_above_hull_meV_per_atom": 57, "cohesive_energy_eV_per_atom": 3.54, "band_gap_eV": 3.42, "gap_is_direct": false, "least_direct_gap_eV": 3.52, "density_g_per_cm3": 4.49, "volume_Å3_per_atom": 48.19, "magnetic_order": "none", "formation_energy_with_spin_orbit_eV_per_atom": -1.967, "band_gap_with_spin_orbit_eV": 3.2, "least_direct_gap_with_spin_orbit_eV": 3.29, "dimensions_of_bonding": 3, "is_polar": false, "nearest_neighbours_Å": {"Ba–I": 3.33, "Cs–I": 4.16}, "neighbours": {"Cs": "10 I (8 at 4.16 and 2 at 4.30 Å)", "Ba": "7 I (1 at 3.33, 4 at 3.49 and 2 at 3.51 Å)", "I1": "2 Ba at 3.33 Å (180° apart) and 2 Cs at 4.30 Å", "I2": "3 Ba (2 at 3.49 and 1 at 3.51 Å) and 2 Cs at 4.16 Å"}, "lowest_mixture_of_other_formulas": [{"formula": "BaI2", "space_group": "Pnma", "share_of_atoms": 0.75, "formation_energy_eV_per_atom": -2.096, "structure_is_from": "the Materials Project"}, {"formula": "CsI", "space_group": "Pm-3m", "share_of_atoms": 0.25, "formation_energy_eV_per_atom": -1.802, "structure_is_from": "the Materials Project"}], "energy_above_that_mixture_meV_per_atom": 39}, "measured": ["Measured on CsBa2I5 (P21/c): density 4.8 g/cm³."], "structure": {"cell": {"a": 5.069, "b": 8.605, "c": 17.673}, "sites": [["Cs", "2a", 0, 0, 0], ["Ba", "4j", 0.5, 0, 0.3113], ["I", "2d", 0.5, 0, 0.5], ["I", "8l", 0, 0.2668, 0.3516]], "relaxed_in": "r²SCAN+rVV10", "before_relaxation": {"source": "a calculated one from the Alexandria database", "space_group": "Immm", "cell": {"a": 5.271, "b": 8.69, "c": 18.188}, "sites": [["Cs", "2a", 0, 0, 0], ["Ba", "4j", 0.5, 0, 0.313], ["I", "2d", 0.5, 0, 0.5], ["I", "8l", 0, 0.2639, 0.3469]]}}, "notes_on_the_results": {"notes": ["Through its 7 I, Ba shares edges with 6 Ba, and a corner with 1 Ba. That count leaves out Cs.", "The crystal lies 57 meV per atom above another structure of this formula, one built by analogy with a form of CsSr₂I₅, in space group P2_1/c. That structure has a formation energy of −2.039 eV per atom and 45.6 Å³ per atom, and is listed with 32 atoms in its primitive cell. On its own mesh of k-points, that structure's gap is 4.1 eV in r²SCAN+rVV10.", "The relaxed crystal is itself among the listed phases, one from Alexandria.", "No moments survive from a start with parallel spins.", "The band gap is indirect, from a point near k = (0, 0.32, 0) to the zone-boundary point k = (0, 0, 1). The least direct gap lies at the zone-boundary point k = (0, 0, 1). Here k is in the reciprocal axes of the conventional cell."], "on_the_method": {"known_error": "On compounds with a large volume per atom in our tests, it missed measured formation enthalpies by 0.06 eV per atom and volumes by 1.7% on average. Its competing phases and elements may have used any of our builds. Put on one zero, their energies agreed within 0.13 meV per atom in nine of ten, but about one magnetic run in fifty ended in another state."}}, "run_times": {"relaxation_and_ground_state": ["The learned potential PET-MAD, first guess at the structure, which DFT may not use (8 atoms): 14 s on 4 vCPUs (AMD EPYC).", "Our DFT code, r²SCAN+rVV10 single point, 2 runs (8 atoms): 6 s (16 k-points) and 24 s (24 k-points, spin-polarised) on 4 vCPUs (Intel Xeon).", "Our DFT code, r²SCAN+rVV10 relaxation (8 atoms, 24 k-points, 6 steps): 44 s on 4 vCPUs (Intel Xeon).", "Our DFT code, r²SCAN+rVV10 relaxation (8 atoms, 120 k-points, 2 steps): 6 s on 16 vCPUs (AMD EPYC).", "Our DFT code, r²SCAN+rVV10 single point with band energies (8 atoms, 24 k-points, bands at 59 k-points): 6 s on 16 vCPUs (AMD EPYC).", "Our DFT code, r²SCAN+rVV10 single point with band energies (8 atoms, 24 k-points, bands at 25 k-points): 17 s on 4 vCPUs (Intel Xeon).", "Our DFT code, r²SCAN+rVV10+SOC single point with band energies, 2 runs (8 atoms, 16 k-points): 6 s (bands at 10 k-points) and 15 s (with a search for the band edges over many further k-points) on 16 vCPUs (AMD EPYC).", "Together these used 16 vCPU-minutes."]}}